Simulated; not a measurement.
{"formula": "V2S3", "space_group": "P2_1/m", "property": "magnetic ordering temperature, exchange couplings and magnons", "method": {"name": "r²SCAN linear response, with a classical Monte Carlo", "program": "The DFT code and UppASD 6.0.2"}, "notes": ["The spins are turned slightly, with all the electrons free to relax, and the energy is mapped on E = −Σ J e·e over pairs of unit vectors, so a positive J favours parallel spins.", "The magnons are from linear spin-wave theory without anisotropy.", "The Curie–Weiss temperature is much rougher than an ordering temperature, and can have the wrong sign where couplings compete.", "A coupling's neighbours are the number of such pairs that an atom of its first site has, on average.", "With the same couplings, quantum spins S would have mean-field and Curie–Weiss temperatures (S + 1)/S times as large as these classical ones.", "An element's sites are numbered as they come in the structure.", "The remaining notes are on the crystal's structure and ground state.", "r²SCAN can choose the wrong magnetic order, or give one to a crystal that really has none."], "caution": "Some of these results are doubtful; see the notes after them.", "values": {"neel_temperature_K": 189, "mean_field_temperature_K": 549, "curie_weiss_temperature_K": 278, "model_keeps_the_order": true, "magnon_bandwidth_meV": 304, "fastest_magnon_speed_km_per_s": 18, "slowest_magnon_speed_km_per_s": 4.4, "mean_spins_with_what_they_induce_μB": {"V1": 1.86, "V2": 1.87}, "chief_couplings": [{"pair": "V1–V1", "distance_Å": 3.05, "neighbours": 2, "spins": "parallel", "J_meV": 65.0}, {"pair": "V1–V1", "distance_Å": 3.48, "neighbours": 2, "spins": "parallel", "J_meV": 2.9}, {"pair": "V1–V2", "distance_Å": 3.06, "neighbours": 1, "spins": "opposed", "J_meV": -20.4}, {"pair": "V1–V2", "distance_Å": 4.57, "neighbours": 2, "spins": "parallel", "J_meV": 2.2}, {"pair": "V2–V2", "distance_Å": 3.08, "neighbours": 2, "spins": "parallel", "J_meV": 42.8}, {"pair": "V2–V2", "distance_Å": 3.48, "neighbours": 2, "spins": "parallel", "J_meV": -19.9}, {"pair": "V2–V2", "distance_Å": 3.85, "neighbours": 2, "spins": "opposed", "J_meV": 1.8}]}, "structure": {"cell": {"a": 5.979, "b": 3.475, "c": 8.516, "beta": 102.98}, "sites": [["V", "2e", 0.115, 0.25, 0.1429], ["V", "2e", 0.2905, 0.25, 0.5097], ["S", "2e", 0.5176, 0.25, 0.3217], ["S", "2e", 0.7473, 0.25, -0.0015], ["S", "2e", 0.961, 0.25, 0.6541]], "relaxed_in": "r²SCAN", "starting_structure": "a calculated one, made by putting other elements into a structure from the Materials Project or the Crystallography Open Database and relaxing it with the learned potential PET-OMat"}, "ground_state": {"method": "r²SCAN", "program": "dft", "energy_above_hull_meV_per_atom": 18, "magnetic_order": "antiferromagnetic"}, "notes_on_the_results": {"notes": ["In this calculation it is an insulator, with a gap of 0.31 eV. That is judged on a k-mesh, between whose points so narrow a gap may close.", "All of one atom's couplings add up to: V1 +164, V2 +78.9 meV. In such a sum each counts as positive where it favours this order. The model fades them out between 7 and 14 Å, and each sum is of the faded ones, though the chief couplings are given whole. In the model, parallel spins lie 25 meV per spin above this order, with the structure held.", "In the model this order is stable against every small turn, so no spiral, canting or other order lies lower.", "The response is on a k-mesh of 84 points, with a smearing of 0.05 eV.", "The remaining notes are on the crystal's structure and ground state.", "Calculated moments can open a gap as narrow as this crystal's in one that is really a metal, as r²SCAN's do in TaSe₂, though a real gap may also be wider."]}, "run_times": {"this_property": ["r²SCAN single point (20 atoms, 48 k-points, spin-polarised, light settings): 6 s on 16 vCPUs (AMD EPYC).", "r²SCAN single point with exchange couplings (20 atoms, 84 k-points, spin-polarised): 5.0 min on 16 vCPUs (Intel Xeon).", "UppASD, classical Heisenberg Monte Carlo temperature scan with the model's ground state and spin waves (8 spins and 1,080 couplings per cell, supercells of some thousands of spins): 5.8 min on 2 vCPUs (AMD EPYC).", "Together these used 93 vCPU-minutes."]}}